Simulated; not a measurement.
{"formula": "K2FeP2S6", "space_group": "P2_1/c", "property": "relaxed structure and formation energy", "method": {"name": "r²SCAN", "program": "dft", "known_error": "On compounds other than oxides and halides in our tests, it missed measured formation enthalpies by 0.06 eV per atom and volumes by 1.6% on average. Its competing phases and elements may have used any of our builds. Put on one zero, their energies agreed within 0.13 meV per atom in nine of ten, but about one magnetic run in fifty ended in another state."}, "notes": ["The hull is built from a list of measured and predicted phases of these elements, in the same method. Most of those were relaxed by a learned potential and then loosely by DFT, which in a few left the potential's cell as it was.", "In our tests the cohesive energies of 22 transition metals missed by 0.4 eV per atom on average, and a compound carries its elements' errors in proportion.", "A label such as S1 counts that element's sites, in the structure's order.", "Our list of phases has no other structure of this formula, so none was compared.", "Its gap is called direct or indirect in the zone of the magnetic cell, which is twice as large as the crystal's primitive cell and folds its bands.", "r²SCAN can choose the wrong magnetic order, or give one to a crystal that really has none."], "caution": "Some of these results are doubtful; see the notes after them.", "structure": {"cell": {"a": 6.042, "b": 12.295, "c": 8.55, "beta": 121.59}, "sites": [["K", "4e", 0.3224, 0.1885, 0.5377], ["Fe", "2a", 0, 0, 0], ["P", "4e", 0.346, 0.5325, 0.3654], ["S", "4e", 0.0696, 0.0841, 0.7566], ["S", "4e", 0.1984, 0.663, 0.4244], ["S", "4e", 0.4493, 0.0601, 0.2576]], "relaxed_in": "r²SCAN", "before_relaxation": {"source": "a measured one from the Crystallography Open Database", "space_group": "P2_1/c", "cell": {"a": 6.062, "b": 12.172, "c": 8.6, "beta": 122.65}, "sites": [["K", "4e", 0.3121, 0.1818, 0.5335], ["Fe", "2a", 0, 0, 0], ["P", "4e", 0.3478, 0.5374, 0.3689], ["S", "4e", 0.0584, 0.0751, 0.7463], ["S", "4e", 0.2142, 0.6676, 0.4402], ["S", "4e", 0.4527, 0.0692, 0.2531]]}}, "values": {"formation_energy_eV_per_atom": -0.81, "energy_above_hull_meV_per_atom": 0, "cohesive_energy_eV_per_atom": 3.62, "band_gap_eV": 1.26, "gap_is_direct": false, "least_direct_gap_eV": 1.27, "density_g_per_cm3": 2.38, "volume_Å3_per_atom": 24.59, "magnetic_order": "antiferromagnetic", "kind_of_order_is_decided_in_this_method": true, "net_moment_μB_per_formula_unit": 0.0, "dimensions_of_bonding": 3, "is_polar": false, "nearest_neighbours_Å": {"P–S": 2.02, "Fe–S": 2.55, "K–S": 3.24}, "neighbours": {"K": "9 S at 3.24 to 3.96 Å [2 more S at 4.08 to 4.12 Å]", "Fe": "6 S (4 at 2.55 and 2 at 2.59 Å) [FeS₆ octahedron, angles 79 to 101°]", "P": "3 S (2 at 2.02 and 1 at 2.03 Å) and 1 P at 2.22 Å", "S1": "1 P at 2.02 Å, 1 Fe at 2.55 Å (P–S–Fe 78°) and 2 K at 3.24 and 3.48 Å", "S2": "1 P at 2.02 Å, 1 Fe at 2.59 Å (P–S–Fe 77°) and 4 K at 3.29 to 3.96 Å", "S3": "1 P at 2.03 Å, 1 Fe at 2.55 Å (P–S–Fe 100°) and 3 K (1 at 3.28, 1 at 3.43 and 1 at 3.49 Å)"}, "shortest_distances_of_other_pairs_Å": {"Fe–P": 2.89, "K–P": 3.84}, "lowest_mixture_of_other_formulas": [{"formula": "K2P2S6", "space_group": "Immm", "share_of_atoms": 0.455, "formation_energy_eV_per_atom": -0.795, "structure_is_from": "the Materials Project"}, {"formula": "K4P2S6", "space_group": "P2_1/c", "share_of_atoms": 0.273, "formation_energy_eV_per_atom": -1.12, "structure_is_from": "the Materials Project"}, {"formula": "FeS2", "space_group": "Pnnm", "share_of_atoms": 0.136, "formation_energy_eV_per_atom": -0.518, "structure_is_from": "the Materials Project"}, {"formula": "FePS", "space_group": "P2_1/c", "share_of_atoms": 0.136, "formation_energy_eV_per_atom": -0.498, "structure_is_from": "our own calculations"}], "energy_above_that_mixture_meV_per_atom": -5}, "measured": ["Measured at an unlisted temperature: a = 6.062 Å, b = 12.172 Å, c = 8.600 Å and β = 122.65° (Carrillo-Cabrera et al., Zeitschrift für Kristallographie 202, 150, 1992; COD 8104493). The relaxed volume is 1.3% larger. In the measured cell, the relaxed fractional coordinates put every atom within 0.14 Å of its measured place.", "Measured: volume 24.28 Å³/atom (diffraction)."], "notes_on_the_results": {"notes": ["DFT reaches this structure both by itself and after a learned potential has taken the relaxation's first steps. No distortion of lower symmetry was looked for, except any that an order of spins or orbitals brings, so the crystal may be unstable against one.", "Through its 6 S, Fe shares edges with 2 P, and corners with 2 P. Through its 3 S, P shares an edge with 1 Fe, and a corner with 1 Fe. That count leaves out K.", "The formation energy is relative to bcc K, ferromagnetic bcc Fe, black P (measured enthalpies usually start from red P or else from white P, which lies higher) and orthorhombic S₈.", "The FeS₂ in the mixture lies 11 meV per atom below its usual form, which is in space group Pa-3 (COD 7700358).", "Without a U, the gap in r²SCAN of a compound with moments on an open d shell can be several times too narrow."]}, "run_times": {"relaxation_and_ground_state": ["The learned potential PET-OMat, first guess at the structure, which DFT may not use (22 atoms): 8 s on 4 vCPUs (AMD EPYC).", "r²SCAN single point, 14 runs (spin-polarised): from 10 s (22 atoms, 24 k-points) to 35 s (44 atoms, 45 k-points) on 16 vCPUs (AMD EPYC), summing to 3.8 min.", "r²SCAN single point, 2 runs (22 atoms, light settings): 13 s (24 k-points) and 23 s (20 k-points, spin-polarised) on 4 vCPUs (AMD EPYC).", "r²SCAN relaxation, 2 runs (22 atoms, spin-polarised): 19 s (12 k-points, 6 steps) and 29 s (24 k-points, 8 steps) on 16 vCPUs (AMD EPYC).", "r²SCAN single point with band energies, 2 runs (44 atoms, 45 k-points, spin-polarised): 70 s (bands at 23 k-points) and 86 s (bands at 40 k-points) on 16 vCPUs (AMD EPYC).", "Together these used 2.0 vCPU-hours."]}}